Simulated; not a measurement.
{"formula": "FrYSe2", "space_group": "R-3m", "property": "spin–orbit splittings at the band edges", "method": {"name": "r²SCAN with spin–orbit coupling", "program": "dft", "known_error": "In our tests on 11 semiconductors with no atom heavier than tellurium, r²SCAN's split-off energies were typically 5% under the measured ones (in Carrier and Wei, arXiv:cond-mat/0403409), while its gaps are usually too narrow, and its spin splittings have had only one test against measurement (Sakano et al., arXiv:1205.3005)."}, "notes": ["The bands, and so the gap, were made self-consistent with spin–orbit coupling, with no atom moved.", "The crystal has an inversion, which with time reversal keeps every level twofold, so no band's spins are split.", "Coordinates of k are in the reciprocal axes of the conventional cell.", "The remaining notes are on the crystal's structure and ground state.", "Nearly all the compounds of Fr from which the hull is built are copies of like elements' compounds, so a missing competing phase is likelier than usual.", "The gap in r²SCAN+rVV10 is typically 20 to 30% too narrow, by our tests.", "With spin–orbit coupling a gap in r²SCAN+rVV10 is usually too narrow, so it needn't be nearer the real one than the gap without."], "values": {"r²SCAN_gap_without_the_coupling_eV": 2.18, "r²SCAN_gap_with_the_coupling_eV": 2.05, "valence_top_at": "Γ", "conduction_bottom_at": "zone-boundary point k = (0, 0.5, 1)", "valence_split_off_energy_eV": 0.46, "valence_spin_splitting_meV": 0, "valence_spin_splitting_coefficient_α_eV_Å": 0, "conduction_spin_splitting_meV": 0, "conduction_spin_splitting_coefficient_α_eV_Å": 0}, "structure": {"cell": {"a": 4.226, "c": 25.429}, "sites": [["Fr", "3a", 0, 0, 0], ["Y", "3b", 0, 0, 0.5], ["Se", "6c", 0, 0, 0.2276]], "relaxed_in": "r²SCAN+rVV10", "starting_structure": "a guess, made by putting other elements into another crystal's structure, with its cell estimated from like compounds, by learned potentials and a fit to DFT's volumes"}, "ground_state": {"method": "r²SCAN+rVV10", "program": "dft", "energy_above_hull_meV_per_atom": 0, "magnetic_order": "none"}, "notes_on_the_results": {"notes": ["Without the coupling, the valence edge at Γ has three levels within 91 meV. With it, the second pair of levels there lies 23 meV lower than the first, and the third 476 meV lower. That fits one threefold level which the crystal field has split, with a split-off energy of 457 meV, though the levels' orbitals weren't examined.", "Without the coupling, the conduction edge isn't a threefold level that lies clear of the other bands, so it gets no split-off energy."]}, "run_times": {"this_property": ["r²SCAN single point, 2 runs (4 atoms): 7 s (100 k-points) and 17 s (392 k-points) on 4 vCPUs (Intel Xeon).", "r²SCAN single point with band energies, 2 runs (4 atoms, 100 k-points): 8 s (bands at 8 k-points) and 11 s (bands at 50 k-points) on 4 vCPUs (Intel Xeon).", "r²SCAN+SOC single point with band energies (4 atoms, 100 k-points, with a search for the band edges over many further k-points): 41 s on 16 vCPUs (Intel Xeon).", "Together these used 14 vCPU-minutes."]}}